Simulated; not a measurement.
{"formula": "EuGdAl3O7", "space_group": "P2_1", "property": "Mössbauer parameters", "of": {"nucleus": "155Gd"}, "method": {"name": "r²SCAN", "program": "dft", "known_error": "In our tests its isomer shifts missed 17 measured ones by 0.02 mm/s on average, of a range of 0.7."}, "notes": ["The parameters are for atoms at rest. Velocities are for the γ ray of 86.5 keV. The coupling is eQVzz, for the ground level's tabulated quadrupole moment Q of +1270 mb (Stone, IAEA, INDC(NDS)-0833, 2021).", "The isomer shift is against a source in SmPd₃, from the density at the nucleus by a straight line that is fitted to the measured shifts of 17 sites. Thirteen of those sites are in closely related silicides, and none is in an oxide. In our tests on three metals, Vzz was 0.4 to 1.6 times the measured one.", "Spin–orbit coupling is left out, which can move the gradients at and beside Eu and Gd. In our tests it moved some heavy elements' by next to nothing, and Bi's in Bi₂Se₃ by over half.", "The gradients are those of the magnetic state, whose order, uneven filling of the orbitals or slight distortion can give a site a gradient or an asymmetry that the structure's symmetry forbids.", "The remaining notes are on the crystal's structure and ground state.", "r²SCAN can make the volume of a compound of divalent Eu 5% too small.", "r²SCAN puts europium's filled 4f states too high, so the real gap may be much wider than r²SCAN's.", "r²SCAN can choose the wrong magnetic order, or give one to a crystal that really has none."], "values": {"sites": {"Gd": {"isomer_shift_mm_per_s": 0.63, "quadrupole_coupling_mm_per_s": -8.99, "Vzz_1e21_V_per_m2": -20.4, "asymmetry": 0.22, "Vzz_axis": "at 46° to its shortest bond (to O)"}}}, "structure": {"cell": {"a": 5.129, "b": 7.788, "c": 7.82, "beta": 90.61}, "sites": [["Eu", "2a", 0.0094, 0, 0.0863], ["Gd", "2a", 0.0105, 0.3274, 0.4063], ["Al", "2a", 0.4591, 0.522, 0.5971], ["Al", "2a", 0.4628, 0.8087, 0.8833], ["Al", "2a", 0.4966, 0.1648, 0.7461], ["O", "2a", 0.2011, 0.3051, 0.1345], ["O", "2a", 0.203, 0.0227, 0.41], ["O", "2a", 0.2884, 0.5797, 0.4071], ["O", "2a", 0.2978, 0.9978, 0.8194], ["O", "2a", 0.3087, 0.3239, 0.6421], ["O", "2a", 0.3176, 0.6651, 0.7395], ["O", "2a", 0.3325, 0.757, 0.0829]], "relaxed_in": "r²SCAN", "starting_structure": "a guess, made by putting other elements into another crystal's structure, and relaxing or resizing it with learned potentials"}, "ground_state": {"method": "r²SCAN", "program": "dft", "energy_above_hull_meV_per_atom": 8, "magnetic_order": "ferrimagnetic"}, "notes_on_the_results": {"notes": ["No hyperfine field is given, since in our tests at Eu and Gd its contact part was 3 to 8 times the whole measured field."]}, "run_times": {"this_property": ["r²SCAN single point with electric field gradients, with its SCF unconverged (24 atoms, 300 k-points, spin-polarised): 13 min on 16 vCPUs (Intel Xeon).", "r²SCAN single point with electric field gradients (24 atoms, 300 k-points, spin-polarised): 5.5 min on 16 vCPUs (Intel Xeon).", "Together these used 4.9 vCPU-hours."]}}